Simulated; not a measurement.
{"formula": "Ag2TeSe2S", "space_group": "Cc", "property": "Seebeck coefficient against doping and temperature", "of": {"carriers": "holes"}, "method": {"name": "Boltzmann equation at a constant relaxation time, on HSE06's bands with spin–orbit coupling, as our own script fitted them to its levels and r²SCAN's", "program": "The DFT code and BoltzTraP2 26.3.1", "known_error": "In our tests on 16 doped crystals with gaps under 1 eV in r²SCAN, it missed 66 measured coefficients by 20 μV/K in the median, and nine in ten by under 70."}, "notes": ["Each mass is that of one parabolic band with as many holes and the same conductivity or Seebeck coefficient.", "The values without an axis are for grains of all orientations side by side. In so low a symmetry the axes are the conductivity's principal ones, which are found anew at each doping and temperature.", "While one sign of carrier conducts, the coefficient depends on how the relaxation time changes with energy, and not on its length. The second set of values has scattering in proportion to the density of states, which in doped crystals missed measurements by more, nearly always falling short, and sometimes had the wrong sign.", "The highest power factor is sought among the dopings of 10¹⁷ to 10²¹ per cm³ that give the coefficient the carriers' own sign, and leave the Fermi level within 0.5 eV of the gap.", "Doping only moves the Fermi level in the static crystal's bands, which is crude at 10²¹ per cm³. Phonon drag and polarons are left out, and whether the crystal can be so doped or so heated isn't calculated.", "The remaining notes are on the crystal's structure and ground state.", "r²SCAN+rVV10 puts Cu's and Ag's filled d levels too high, so such a compound's gap is typically 0.6 to 1.1 eV too narrow, and can close."], "caution": "Some of these results are doubtful; see the notes after them.", "values": {"net_doping_per_cm3": [1e+18, 1e+19, 1e+20, 1e+21], "seebeck_coefficient_microvolt_per_K": {"300 K": [525, 330, 155, 51], "600 K": [633, 436, 246, 95], "900 K": [684, 497, 302, 130]}, "seebeck_coefficient_with_scattering_by_density_of_states_microvolt_per_K": {"300 K": [448, 256, 94, 2], "600 K": [553, 356, 168, 26], "900 K": [600, 416, 223, 58]}, "seebeck_coefficient_by_axis_microvolt_per_K": {"best conducting": {"300 K": [521, 325, 146, 35], "600 K": [615, 417, 226, 71], "900 K": [663, 473, 278, 105]}, "second": {"300 K": [546, 351, 177, 68], "600 K": [664, 467, 276, 119], "900 K": [709, 526, 331, 151]}, "third": {"300 K": [514, 321, 164, 62], "600 K": [653, 456, 269, 110], "900 K": [706, 520, 326, 149]}}, "conductivity_over_relaxation_time_1e18_per_ohm_m_s": {"300 K": [0.047, 0.46, 4.4, 31], "600 K": [0.038, 0.38, 3.7, 27], "900 K": [0.031, 0.31, 3.0, 23]}, "conductivity_over_relaxation_time_by_axis_1e18_per_ohm_m_s": {"best conducting": {"300 K": [0.091, 0.91, 8.4, 45], "600 K": [0.068, 0.68, 6.4, 39], "900 K": [0.05, 0.49, 4.7, 32]}, "second": {"300 K": [0.028, 0.28, 2.9, 29], "600 K": [0.029, 0.29, 2.9, 27], "900 K": [0.027, 0.27, 2.6, 24]}, "third": {"300 K": [0.021, 0.2, 1.8, 18], "600 K": [0.018, 0.18, 1.7, 16], "900 K": [0.016, 0.16, 1.6, 14]}}, "undoped_seebeck_coefficient_microvolt_per_K": {"600 K": -31, "900 K": 12}, "undoped_seebeck_coefficient_with_scattering_by_density_of_states_microvolt_per_K": {"600 K": -308, "900 K": -122}, "undoped_seebeck_coefficient_by_axis_microvolt_per_K": {"best conducting": {"600 K": 210, "900 K": 136}, "second": {"600 K": -335, "900 K": -138}, "third": {"600 K": -129, "900 K": -16}}, "undoped_conductivity_over_relaxation_time_1e18_per_ohm_m_s": {"600 K": 4.5e-05, "900 K": 0.0048}, "undoped_conductivity_over_relaxation_time_by_axis_1e18_per_ohm_m_s": {"best conducting": {"600 K": 6.6e-05, "900 K": 0.0067}, "second": {"600 K": 4.5e-05, "900 K": 0.005}, "third": {"600 K": 2.3e-05, "900 K": 0.0026}}, "undoped_carriers_of_each_sign_per_cm3": {"600 K": 560000000000000.0, "900 K": 7.8e+16}, "fermi_level_below_the_valence_band_top_eV": {"300 K": [-0.09, -0.02, 0.05, 0.21], "600 K": [-0.24, -0.12, 0.01, 0.19], "900 K": [-0.43, -0.25, -0.07, 0.16]}, "conductivity_mass_in_electron_masses": {"300 K": [0.6, 0.61, 0.64, 0.92], "600 K": [0.73, 0.74, 0.77, 1.0], "900 K": [0.92, 0.92, 0.95, 1.2]}, "seebeck_mass_in_electron_masses": {"300 K": [1.3, 1.3, 1.4, 1.7], "600 K": [1.5, 1.5, 1.5, 1.7], "900 K": [1.6, 1.6, 1.6, 1.7]}, "highest_power_factor_over_relaxation_time_1e10_W_per_m_K2_s": {"300 K": 11, "600 K": 28, "900 K": 41}, "doping_at_that_power_factor_per_cm3": {"300 K": 2e+20, "600 K": 4e+20, "900 K": 6e+20}, "seebeck_coefficient_at_that_power_factor_microvolt_per_K": {"300 K": 127, "600 K": 148, "900 K": 166}, "gap_of_these_bands_eV": 1.24}, "structure": {"cell": {"a": 6.983, "b": 11.809, "c": 7.485, "beta": 113.1}, "sites": [["Ag", "4a", 0, 0.0753, 0], ["Ag", "4a", 0.0238, 0.2635, 0.5099], ["Te", "4a", 0.4996, 0.0958, 0.4971], ["Se", "4a", 0.2488, 0.3889, 0.8168], ["Se", "4a", 0.2507, 0.0569, 0.7851], ["S", "4a", 0.2896, 0.2554, 0.3453]], "relaxed_in": "r²SCAN+rVV10", "starting_structure": "a calculated one from the Open Quantum Materials Database"}, "ground_state": {"method": "r²SCAN+rVV10", "program": "dft", "energy_above_hull_meV_per_atom": 3, "magnetic_order": "none"}, "notes_on_the_results": {"notes": ["The bands are r²SCAN's, corrected by a fit to HSE06's own levels at 39 k-points. Near the edges the fit misses a point that is left out of it by about 5 meV, on average.", "The bands have a gap of 1.24 eV, against a gap of 0.72 eV in r²SCAN with spin–orbit coupling.", "Within 0.3 eV of their top, the valence bands have maxima at Γ (one valley), at a point near k = (0.19, 0, −0.28) (2 valleys, in one spin–orbit branch, 0.01 eV lower), at a point near k = (0, 0.86, 0) (2 valleys, in one spin–orbit branch, 0.06 eV lower) and at the zone-boundary point k = (0, 1, 0) (one valley, in one spin–orbit branch, 0.14 eV lower). Here k is in the reciprocal axes of the conventional cell. Valleys with a barrier of under 15 meV between them count as one. Where the coupling parts the spins, a valley that is named for a point may lie beside it. Where two bands cross, the interpolation can make the crossing look like a valley.", "The sums count the calculated bands' states within 1.2 eV of the band edges, with BoltzTraP2's limit on the Fermi function's argument (fd._FD_XMAX) set to 60. For the second set, our script finds the mean squared velocity at each energy in bins of 0.005 meV, on up to eight randomly shifted k-meshes.", "BoltzTraP2 interpolated the bands from 480 k-points that symmetry leaves distinct, and misses further points near the edges by about 3 meV. As a check, the sums were repeated with those further points in the interpolation, with other random shifts. That changes the given tables of Seebeck coefficients and conductivities by 2% or less, with a coefficient's size taken as at least 86 μV/K and at most 500.", "The undoped crystal's own electrons and holes change the coefficient by 10 μV/K or more up to 10¹⁸ per cm³ at 900 K, and the second set's often at heavier doping and lower temperature too. Those values hang on the gap, and on giving electrons and holes the same relaxation time.", "The undoped values hang on the gap, and the coefficient above all on the assumption that electrons and holes have the same relaxation time. At 900 K the two sets disagree even in its sign, so the bands alone don't settle it. At 600 and 900 K they hold only for a perfect crystal, since a real one's defects can outnumber so few carriers. At 300 K so few carriers cross the gap that they aren't given.", "The remaining notes are on the crystal's structure and ground state.", "The crystal's relaxation moved far from the starting structure."]}, "run_times": {"this_property": ["r²SCAN single point, 2 runs (12 atoms): 15 s (32 k-points) and 38 s (135 k-points) on 4 vCPUs (AMD EPYC).", "r²SCAN single point with band energies (12 atoms, 84 k-points, bands at 150 k-points): 37 s on 16 vCPUs (AMD EPYC).", "r²SCAN single point with band energies (12 atoms, 84 k-points, bands at 5 k-points): 35 s on 4 vCPUs (AMD EPYC).", "r²SCAN+SOC single point with band energies, 10 runs (12 atoms, 84 k-points): from 29 s (bands at 9 k-points) to 96 s (bands at 84 k-points) on 16 vCPUs, summing to 9.3 min.", "Gaussian-process model of a hybrid's correction to the bands, 3 runs: 4 to 6 s each on 4 vCPUs (Intel Xeon), summing to 14 s.", "HSE06+SOC single point with band energies, 4 runs (12 atoms, 20 k-points, light settings): from 86 s (bands at 6 k-points) to 2.1 min (bands at 9 k-points) on 32 vCPUs (AMD EPYC), summing to 7.3 min.", "BoltzTraP2, band interpolation and Boltzmann transport, 2 runs (12 atoms, 18 bands): 56 s (516 irreducible k-points) and 75 s (480 irreducible k-points) on 4 vCPUs (AMD EPYC).", "BoltzTraP2, band interpolation and search for valleys (12 atoms, 18 bands, 480 irreducible k-points): 16 s on 4 vCPUs (Intel Xeon).", "Together these used 6.8 vCPU-hours."]}}